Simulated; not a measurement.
{"formula": "Ba2TeSe5", "space_group": "Cm", "property": "Pockels effect", "method": {"name": "r²SCAN perturbation theory for χ⁽²⁾, the Raman tensors and the Born charges, and r²SCAN+rVV10 finite displacements for the vibrations at Γ, in a clamped cell at 0 K and at low optical frequency", "program": "The DFT code, with our own scripts for combining those by Veithen, Gonze and Ghosez's formula", "known_error": "The error of these figures isn't known, since our tests against measurement counted no such run."}, "notes": ["The values leave out spin–orbit coupling.", "The remaining notes are on the crystal's structure and ground state.", "Without spin–orbit coupling, a narrow gap in r²SCAN+rVV10 of a compound of Sb, Te, Hg or Tl can be too wide as well as too narrow."], "caution": "Some of these results are doubtful; see the notes after them.", "values": {"largest_r_pm_per_V": null, "largest_n3r_pm_per_V": null, "largest_n3r_over_the_permittivity_along_the_field_pm_per_V": null}, "structure": {"cell": {"a": 11.495, "b": 7.514, "c": 7.654, "beta": 131.79}, "sites": [["Ba", "2a", 0, 0, 0], ["Ba", "2a", 0.5001, 0, 0.4848], ["Te", "2a", 0.1786, 0, 0.7179], ["Se", "2a", 0.6748, 0, 0.2388], ["Se", "4b", 0.2477, 0.257, 0.9993], ["Se", "4b", 0.2557, 0.2514, 0.5007]], "relaxed_in": "r²SCAN+rVV10", "starting_structure": "a calculated one from the Alexandria database"}, "ground_state": {"method": "r²SCAN+rVV10", "program": "dft", "energy_above_hull_meV_per_atom": 30, "magnetic_order": "none"}, "notes_on_the_results": {"notes": ["This run failed a check, so its figures are only in these notes, as calculated, and aren't given as values. In r²SCAN+rVV10 the least direct gap is only 0.69 eV, under our limit of 0.7 eV, below which a response of third order depends strongly on the gap, and may not be converged.", "The electrons' response keeps r²SCAN's own gap, which is about 0.7 eV on its k-mesh, though a mesh can miss the band edges. The cell is clamped, as above its acoustic resonances, so the part that a piezoelectric strain adds is left out.", "r in pm/V, with its electrons' and its ions' parts in brackets, and x along a, y along b and z normal to both: r₆₂ = +7.53 (+5.91, +1.62), r₄₂ = −7.36 (−5.95, −1.41), r₂₁ = +6.25 (+5.31, +0.94), r₂₃ = −4.59 (−5.51, +0.93), r₁₃ = +3.00 (+2.95, +0.05), r₅₁ = +2.47 (+2.74, −0.27), and the other independent entries are smaller.", "The largest coefficient for any polarisation of the light and direction of the field is 11.0 pm/V, for light polarised at θ = 62° from z and φ = 121° from x, and a field at θ = 82° from z and φ = 108° from x. The clamped permittivity along that field is 24.2.", "Of that coefficient, taken as positive, the electrons give +8.65 pm/V and the ions +2.38. The ions' largest parts come from the vibrations at 59 cm⁻¹ (+3.91 pm/V, with its kinetic energy 47% on Ba, 33% on Se and 20% on Te), 188 cm⁻¹ (−2.77 pm/V, with 77% on Se and 23% on Te) and 93 cm⁻¹ (−1.56 pm/V, with 83% on Se and 13% on Ba).", "The electrons' refractive index n at low frequency is 2.193 for light polarised at θ = 46° from z and φ = 0° from x; 4.033 at θ = 44° from z and φ = 180° from x; 4.222 along b (x lies along a, and z is normal to a and b). A field E changes the refractive index n by −n³rE/2.", "The product n³r reaches 785 pm/V, for about the same light and field as r.", "The ratio of n³r to the clamped permittivity along the field reaches 35.9 pm/V, for light polarised at θ = 65° from z and φ = 116° from x, and a field at θ = 74° from z and φ = −40° from x. There n is 4.155, the clamped permittivity is 16.8, and r is 8.40 pm/V, of which the electrons give +5.95 pm/V and the ions +2.46. The ions' largest parts come from the vibrations at 78 cm⁻¹ (+3.69 pm/V, with its kinetic energy 52% on Ba and 38% on Se) and 59 cm⁻¹ (+2.43 pm/V, with 47% on Ba, 33% on Se and 20% on Te)."]}, "run_times": {"this_property": ["r²SCAN DFPT Raman tensors and χ⁽²⁾ with their ground state (8 atoms, 48 k-points, 392-point k-mesh for the density and further k-points of its own for the field's response): 61 min on 16 vCPUs (Intel Xeon).", "r²SCAN+rVV10 finite-difference Γ-point phonons with their ground state (8 atoms, 180 k-points): 3.5 min on 16 vCPUs (AMD EPYC).", "r²SCAN DFPT permittivity and Born charges with their ground state (8 atoms, 180 k-points, 441-point k-mesh for the density and further k-points of its own for the field's response): 3.3 min on 16 vCPUs (AMD EPYC).", "Together these used 18 vCPU-hours."]}}